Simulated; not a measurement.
{"formula": "BiAlSe2", "space_group": "R-3m", "property": "plasma frequency and Fermi velocity", "method": {"name": "r²SCAN+rVV10", "program": "The DFT code and BoltzTraP2 26.3.1", "known_error": "In our tests on 28 metals, its plasma frequencies missed the measured ones by 13% in the median and were mostly too high, most of all in the magnets Fe and FeSn, at 1.7 and 2.6 times the measured."}, "notes": ["BoltzTraP2 interpolated the bands from 595 irreducible k-points. The sums over the Fermi surface are at 300 K, without spin–orbit coupling. The plasma frequency is Drude's, unscreened. All electrons are taken to have one mean free path λ, which isn't calculated. Correlations that make electrons heavier are left out."], "structure": {"cell": {"a": 3.655, "c": 25.731}, "sites": [["Bi", "3a", 0, 0, 0], ["Al", "3b", 0, 0, 0.5], ["Se", "6c", 0, 0, 0.1124]], "relaxed_in": "r²SCAN+rVV10", "starting_structure": "a calculated one from the Alexandria database"}, "values": {"plasma_frequency_eV": 4.59, "rms_fermi_velocity_1e5_m_per_s": 12.6, "resistivity_times_mean_free_path_1e-16_ohm_m2": 29.6, "lowest_plasma_frequency_eV": 0.71, "highest_plasma_frequency_eV": 5.6, "resistivity_times_mean_free_path_along_best_axis_1e-16_ohm_m2": 19.9, "resistivity_times_mean_free_path_along_worst_axis_1e-16_ohm_m2": null}, "ground_state": {"method": "r²SCAN+rVV10", "program": "dft", "energy_above_hull_meV_per_atom": 71, "magnetic_order": "none"}, "notes_on_the_results": {"notes": ["The plasma frequency is 5.60 eV in the ab plane and 0.71 along c, with a root mean square of 4.59. On their own k-mesh, these sums have 0.13 states per eV and atom at the Fermi level.", "The resistivity times λ is 19.9 × 10⁻¹⁶ Ω m² in the ab plane and 1200 along c, with a harmonic mean of 29.6. A product of over 999 isn't given as a value, since it is only rough, and the k-mesh's noise can make it far too low."]}, "run_times": {"this_property": ["r²SCAN+rVV10 single point with band energies, 4 runs (4 atoms, 578 k-points): from 10 s (bands at 88 k-points) to 20 s (bands at 320 k-points) on 4 vCPUs (AMD EPYC), summing to 62 s.", "r²SCAN+rVV10 single point with band energies (4 atoms, 578 k-points, bands at 595 k-points): 8 s on 16 vCPUs (AMD EPYC).", "BoltzTraP2, band interpolation and Boltzmann transport, 3 runs (4 atoms, 2 bands): from 4 s (88 irreducible k-points) to 10 s (595 irreducible k-points) on 4 vCPUs (AMD EPYC), summing to 19 s.", "Together these used 7.5 vCPU-minutes."]}}